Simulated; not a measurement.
{"formula": "C14H12Br4", "space_group": "P-1", "property": "spin–orbit splittings at the band edges", "method": {"name": "r²SCAN with spin–orbit coupling", "program": "dft", "known_error": "In our tests on 11 semiconductors with no atom heavier than tellurium, r²SCAN's split-off energies were typically 5% under the measured ones (in Carrier and Wei, arXiv:cond-mat/0403409), while its gaps are usually too narrow, and its spin splittings have had only one test against measurement (Sakano et al., arXiv:1205.3005)."}, "notes": ["The bands, and so the gap, were made self-consistent with spin–orbit coupling, with no atom moved.", "The crystal has an inversion, which with time reversal keeps every level twofold, so no band's spins are split.", "Coordinates of k are in the reciprocal axes of the conventional cell.", "The remaining notes are on the crystal's structure and ground state.", "In a crystal of molecules, the gap in r²SCAN+rVV10 was typically 35 to 45% narrower than by G₀W₀ in our tests."], "values": {"r²SCAN_gap_without_the_coupling_eV": 2.52, "r²SCAN_gap_with_the_coupling_eV": 2.52, "valence_top_at": "zone-boundary point k = (0, 0.5, 0.5)", "conduction_bottom_at": "zone-boundary point k = (0.5, 0.5, 0.5)", "valence_spin_splitting_meV": 0, "valence_spin_splitting_coefficient_α_eV_Å": 0, "conduction_spin_splitting_meV": 0, "conduction_spin_splitting_coefficient_α_eV_Å": 0}, "structure": {"cell": {"a": 6.591, "b": 7.123, "c": 8.695, "alpha": 84.59, "beta": 77.98, "gamma": 64.51}, "sites": [["C", "2i", 0.0172, 0.091, 0.4745], ["C", "2i", 0.0918, 0.7864, 0.6465], ["C", "2i", 0.1579, 0.143, 0.5479], ["C", "2i", 0.2304, 0.8383, 0.7159], ["C", "2i", 0.2639, 0.021, 0.6655], ["C", "2i", 0.3432, 0.7025, 0.841], ["C", "2i", 0.4086, 0.0836, 0.7392], ["H", "2i", 0.0661, 0.6472, 0.6851], ["H", "2i", 0.1843, 0.2816, 0.5089], ["H", "2i", 0.2561, 0.6086, 0.8988], ["H", "2i", 0.3757, 0.7814, 0.9276], ["H", "2i", 0.4422, 0.0447, 0.2274], ["H", "2i", 0.4577, 0.198, 0.6702], ["Br", "2i", 0.2323, 0.2269, 0.9431], ["Br", "2i", 0.3464, 0.51, 0.2517]], "relaxed_in": "r²SCAN+rVV10", "starting_structure": "a measured one from the Crystallography Open Database"}, "ground_state": {"method": "r²SCAN+rVV10", "program": "dft", "energy_above_hull_meV_per_atom": 108, "magnetic_order": "none"}, "notes_on_the_results": {"notes": ["Without the coupling, neither edge is a threefold level that lies clear of the other bands, so no split-off energy is given."]}, "run_times": {"this_property": ["r²SCAN single point, 2 runs (30 atoms): 6 s (40 k-points) and 10 s (120 k-points) on 16 vCPUs (AMD EPYC).", "r²SCAN single point with band energies, 2 runs (30 atoms, 40 k-points): 10 s (bands at 132 k-points) and 10 s (bands at 67 k-points) on 16 vCPUs (AMD EPYC).", "r²SCAN+SOC single point with band energies (30 atoms, 40 k-points, with a search for the band edges over many further k-points): 18 s on 16 vCPUs (AMD EPYC).", "Together these used 14 vCPU-minutes."]}}